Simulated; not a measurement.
{"formula": "BaTaF7", "space_group": "Pa-3", "property": "point defect", "of": {"defect": "F vacancy", "site": ["F", "24d", 0.1008, 0.1348, 0.7747]}, "method": {"name": "DD-RSH-CAM supercell at one k-point, with the atoms held where r²SCAN left them after a search in PBEsol, and corrected for its size", "program": "VASP 6.6.1, with our DFT code for the band gap and the permittivities, and pydefect 0.10.1 for the correction", "known_error": "Seven anion vacancies' levels were 0.2 eV from measured ones on average."}, "notes": ["The remaining notes are on the crystal's structure and ground state.", "The gap of a halide in r²SCAN is typically 25 to 35% too narrow, by our tests."], "caution": "Some of these results are doubtful; see the notes after them.", "structure": {"cell": {"a": 9.908}, "sites": [["Ba", "4a", 0, 0, 0], ["Ba", "4b", 0.5, 0.5, 0.5], ["Ta", "8c", 0.2234, 0.2234, 0.2234], ["F", "8c", 0.3358, 0.3358, 0.3358], ["F", "24d", 0.0529, 0.1178, 0.2561], ["F", "24d", 0.1008, 0.1348, 0.7747]], "relaxed_in": "r²SCAN", "starting_structure": "a calculated one from the Materials Project"}, "values": {"host_band_gap_eV": 11.71, "stable_charges": [1, 0, -1], "transition_levels": [{"charges": "+1/0", "above_valence_band_eV": 8.9, "below_conduction_band_eV": 2.81}, {"charges": "0/-1", "above_valence_band_eV": 11.4, "below_conduction_band_eV": 0.31}]}, "ground_state": {"method": "r²SCAN", "program": "our DFT code", "energy_above_hull_meV_per_atom": 0, "magnetic_order": "none"}, "notes_on_the_results": {"notes": ["Charges from +1 to −1 were calculated, in a supercell of 72 atoms whose images lie 9.9 Å apart. There, at one mean-value k-point, away from Γ, VASP relaxed eight defect structures with PBEsol, and then, with r²SCAN, the best at each charge that the defect held. A relaxation stops, often at its first step in the second functional, once it is predicted to gain under 4 meV more in the first or 8 meV in the second, and that gain is counted. One that runs out of steps may have up to 50 meV left. The size correction (after Kumagai and Oba) uses a static permittivity of 10.0. Of three sites it is on the one that is lowest at a charge of +1, by 0.03 and 0.48 eV in PBEsol. Its other charges were started only there, and on another site its levels may differ.", "VASP then ran DD-RSH-CAM on three of the defect's structures and on the perfect cell, with the atoms held. Those are the states that were stable in r²SCAN or might become so, and the hybrid hasn't tested any other charge. The valence-band top is the perfect cell's highest level, moved by r²SCAN's step from its k-point to the true top, and the gap of 11.7 eV is DD-RSH-CAM's by our DFT code. These values leave out spin–orbit coupling, which narrows the ground state's gap by 0.06 eV. DD-RSH-CAM's share of exact exchange falls from 100% at short range to 40% at long range, which is the inverse of the crystal's electronic permittivity, and is half way between at 0.3 Å. Where a band edge is made of d levels whose shell isn't full, DD-RSH-CAM's gap can be far too wide: by 1 to 3 eV in the monoxides from MnO to NiO (Liu et al., 2020, J. Phys.: Condens. Matter 32, 015502). In our tests it is 0.7 eV too wide in TiO₂, whose shell is empty, and in LiCoO₂, whose cobalt has no moment, it is 6.5 eV where HSE06 gives 4.2.", "As the Fermi level rises through the gap, the defect's charge goes from +1 to 0, then −1. (+1/0) lies 8.90 eV above the valence-band top and 2.81 eV below the conduction-band bottom. (0/−1) lies 11.40 eV above the valence-band top and 0.31 eV below the conduction-band bottom.", "Counting from the valence-band top, the study from r²SCAN's energies, in HSE06's gap of 8.1 eV, has (+1/0) at 6.63 eV; (0/−1) at 8.02 eV. That puts (+1/0) 1.43 eV and (0/−1) 0.04 eV below HSE06's conduction-band bottom.", "At a charge of +1, one F atom nearby moves 1.9 Å, into the empty site (so that the vacancy is then on that atom's site), and then has 1 Ta at 1.88 Å. At a charge of 0, with one unpaired electron and 93% of the atoms' spin on one Ta, its nearest Ta (at first 1.93 Å away) moves about 0.2 Å outwards. At a charge of −1, its nearest Ta (at first 1.93 Å away) moves about 0.1 Å outwards.", "At a charge of −1, DD-RSH-CAM leaves a force of 1.0 eV/Å, net of any in the perfect cell, on an atom, so that state might gain up to some tenths of an eV by relaxing.", "At a charge of +1 the vacancy has moved from the site that is named to a neighbouring one, which may be of another kind. Only the nearest neighbours are listed, so longer bonds may be left out.", "In the study in r²SCAN, the last electron at a charge of −1 is bound hardly more deeply, if at all, than one that traps itself in the perfect crystal, which gains 1.36 eV with its self-interaction avoided. So it may belong or pass to the host, and that charge may not be stable.", "The remaining notes are on the crystal's structure and ground state.", "Learned potentials relaxed some other structures of this formula and put them higher, and DFT didn't calculate them, so one may still be lower."]}, "run_times": {"this_property": ["Our DFT code, r²SCAN DFPT permittivity and Born charges with their ground state (72 atoms, 3×3×3 k-mesh, further k-points of its own for the field's response): 47 s on 16 vCPUs (AMD EPYC).", "Our DFT code, RPA@r²SCAN dielectric matrix at one q-point with its ground state (72 atoms, 1 k-point, 4,057 empty bands, 100 eV screening cutoff): 12 min on 16 vCPUs (Intel Xeon).", "Our DFT code, DD-RSH-CAM single point (72 atoms, 2×2×2 k-mesh): 8.4 min on 32 vCPUs (Intel Xeon).", "Our DFT code, DD-RSH-CAM's screened stand-in single point with band energies (72 atoms, 2×2×2 k-mesh, bands at 2 k-points): 12 min on 32 vCPUs (Intel Xeon).", "Our DFT code, r²SCAN single point (72 atoms, 3×3×3 k-mesh): 11 s on 16 vCPUs (AMD EPYC).", "Our DFT code, HSE06 single point with band energies (72 atoms, 2×2×2 k-mesh, bands at 2 k-points): 5.7 min on 32 vCPUs (AMD EPYC).", "Our DFT code, r²SCAN single point with band energies (72 atoms, 3×3×3 k-mesh, bands at 4 k-points): 15 s on 16 vCPUs (AMD EPYC).", "Our DFT code, r²SCAN DFPT Γ-point phonons, permittivity and Born charges with their ground state (72 atoms, 3×3×3 k-mesh, further k-points of its own for the field's response): 5.8 min on 16 vCPUs (AMD EPYC).", "pydefect, finite-size charge corrections, 9 runs: 2 to 3 s each on 4 vCPUs (Intel Xeon), summing to 19 s.", "Its runs, timed or not, include those on the perfect crystal, and the semilocal search for the defect's structures."]}}